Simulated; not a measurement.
{"molecule": "ZrCl2(NH2)2", "what": "The cross section and rate for the ionisation of diamidodichlorozirconium by electrons, with its polarisability, in the gas", "formula": "H4Cl2N2Zr", "ligands": {"NH2": "amido"}, "about": "Each species is calculated as one molecule in vacuum, in its lowest form found. Molecules are chosen to fill series, and some have never been made.", "series": ["The ions of MCl2(NH2)2, in the gas", "The ions of ZrCl2X2, in the gas", "The ions of ZrClₙ(NH2)2, in the gas", "The ions of ZrCl₄₋ₙ(NH2)ₙ, in the gas", "The ions of ZrCl2(NH2)ₙ, in the gas"], "method": {"structure": "The lowest form found of the neutral, a singlet, from starts that the learned potential OrbMol-v2 proposed. It was relaxed in ωB97X-D3(BJ), in PySCF.", "cross_section": "The binary-encounter-Bethe (BEB) model of Kim and Rudd (Phys. Rev. A 50, 3954), a formula with no fitted constant, on the binding and kinetic energies of Hartree–Fock orbitals from PySCF 2.15.1. Those are in def2-TZVP. The level with the largest share (98%) of the orbital that ωB97X-D3(BJ)'s ion lacks is moved to ωB97M-V's vertical ionisation energy, as is any that lies above that, and the others keep Hartree–Fock's energies, which are often too deep. The rates depend strongly on those levels, so they're rougher than the peak. It's the total over all the ions that a collision gives, but leaves out excitation followed by autoionisation. Orbitals of like energies are listed together. Atoms beyond Ne have that basis uncontracted, and SBKJC core potentials, after Huo and Kim (Chem. Phys. Lett. 319, 576). Ionisation from those cores is left out.", "on_G₀W₀'s_levels": "The same sum, on ωB97X-D3(BJ)'s orbitals in that basis, with their binding energies from PySCF's G₀W₀ (density-fitted, by analytic continuation), and with no level moved. Each estimates a band of the photoelectron spectrum, without spin–orbit coupling, though beyond about 20 eV a real band often breaks up into satellites. Levels that DFT puts deeper than 40 eV only keep DFT's energies, and are marked so. A level's make-up is Löwdin's, in the free atoms' orbitals.", "dipole_and_polarisability": "ωB97M-V without its VV10 term, in PySCF, with all electrons in x2c-TZVPPall and diffuse functions. The polarisability is the electronic part alone, from the dipole in small static fields."}, "checks_against_measurements": ["On 1 measured peak cross section of a transition metal's compound, BEB on Hartree–Fock's levels is off by 0.30 Å² (2.0%), but that is too few to judge. BEB on G₀W₀'s levels is off by 9.7%.", "The rates, and the cross sections away from the peak, aren't checked.", "On 23 measured first photoelectron bands of transition metals' compounds (mostly closed shells), G₀W₀ is off by a mean of 0.25 eV (2.6%) and at most 0.7 eV, which passes the limit of 5% that was set beforehand. Their deeper levels aren't checked.", "On 16 measured polarisabilities (of hydrides, halides, three metallocenes and OsO4), ωB97M-V is off by a mean of 0.31 Å³ (3.6%), which passes the limit of 6% that was set beforehand, as do its trends. It had no case like this one, so this counts as unchecked."], "vertical_ionisation_energy_eV": {"ωB97M-V": 9.93, "PBE0-D3(BJ)": 9.68, "r²SCAN-D4": 9.45, "B2GP-PLYP-D3(BJ)": 9.86, "CCSD(T)": 9.95}, "Hartree–Fock_orbitals_[binding_eV,kinetic_eV,electrons]": [[11.1, 36.6, 2, "moved to the ionisation energy"], [11.5, 37.6, 2], [12.3, 23.1, 2], [12.7, 23.3, 4], [12.9, 22.5, 2], [13.6, 25.6, 4], [15.1, 42.7, 4], [17.9, 34.9, 4], [28.7, 16.2, 4], [30.3, 50.3, 4], [42.8, 40.4, 6], [70.1, 27.8, 2], [423.0, 601.9, 4]], "BEB_cross_section_Å²": {"10 eV": 0.00809, "12 eV": 0.302, "15 eV": 1.96, "20 eV": 5.54, "30 eV": 10.3, "50 eV": 14.1, "70 eV": 15.0, "100 eV": 14.6, "200 eV": 11.6, "500 eV": 6.82, "1000 eV": 4.13}, "its_peak": {"eV": 74, "Å²": 15.0}, "BEB_rate_coefficient_for_Maxwellian_electrons_m³_per_s": {"kT = 2 eV": {"value": 2.8e-16, "with_the_methods'_highest_and_lowest_ionisation_energies": [2.8e-16, 3.2e-16]}, "kT = 3 eV": {"value": 2.7e-15, "with_the_methods'_highest_and_lowest_ionisation_energies": [2.6e-15, 2.9e-15]}, "kT = 5 eV": {"value": 1.9e-14, "with_the_methods'_highest_and_lowest_ionisation_energies": [1.9e-14, 2e-14]}, "kT = 10 eV": {"value": 1e-13, "with_the_methods'_highest_and_lowest_ionisation_energies": [1e-13, 1e-13]}}, "on_G₀W₀'s_levels": {"G₀W₀_levels_[binding_eV,kinetic_eV,electrons,make-up]": [[10.1, 37.6, 2, "74% N 2p, 21% Cl 3p"], [10.5, 38.7, 2, "82% N 2p"], [11.6, 23.5, 4, "94% Cl 3p"], [11.9, 23.6, 4, "80% Cl 3p"], [12.6, 26.0, 4, "82% Cl 3p"], [13.6, 43.6, 4, "66% N 2p"], [16.7, 35.6, 4, "64% N 2p, 31% H 1s"], [24.0, 16.3, 4, "90% Cl 3s"], [26.3, 51.0, 4, "60% N 2s, 29% H 1s"], [37.7, 40.3, 6, "96% Zr 4p"], [61.6, 27.8, 2, "96% Zr 4s", "DFT's"], [391.9, 601.4, 4, "100% N 1s", "DFT's"]], "BEB_cross_section_Å²": {"12 eV": 0.476, "15 eV": 2.95, "20 eV": 7.02, "30 eV": 12.3, "50 eV": 16.4, "70 eV": 17.2, "100 eV": 16.6, "200 eV": 13.0, "500 eV": 7.56, "1000 eV": 4.56}, "its_peak": {"eV": 72, "Å²": 17.2}, "BEB_rate_coefficient_for_Maxwellian_electrons_m³_per_s": {"kT = 2 eV": 4.1e-16, "kT = 3 eV": 3.6e-15, "kT = 5 eV": 2.4e-14, "kT = 10 eV": 1.2e-13}, "agreement": "Its first level, at 10.12 eV, is 2% above ωB97M-V's vertical ionisation energy. Its peak is 14% above that on Hartree–Fock's levels, and its rate at kT = 3 eV is 37% above theirs."}, "in_ωB97M-V": {"dipole_moment_D": 3.27, "mean_polarisability_Å³": 13.2}, "atoms_in_ωB97X-D3(BJ)_Å": "Zr 0.000 0.000 0.000; Cl -1.461 1.653 -0.840; Cl -0.137 -0.239 2.344; N -0.438 -1.765 -0.859; H 0.178 -2.318 -1.439; H -1.329 -2.239 -0.772; N 1.890 0.405 -0.541; H 2.715 0.155 -0.011; H 2.160 0.982 -1.326", "run_times": ["ωB97X-D3(BJ) relaxations of a neutral species, with its vibrations, and its single points in four functionals and with spin–orbit coupling, and its ions at that structure, its Hartree–Fock orbitals and its dipole in small fields, in PySCF (9 atoms): 650 s on 8 vCPUs (AMD EPYC).", "ωB97X-D3(BJ) single points of a neutral and its cation, with the neutral's Hartree–Fock orbitals and G0W0 levels, in PySCF (9 atoms): 86 s on 4 vCPUs (Intel Xeon)."]}